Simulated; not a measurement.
{"formula": "KIrF5", "space_group": "C2/c", "property": "Mössbauer parameters", "of": {"nucleus": "193Ir"}, "method": {"name": "r²SCAN", "program": "dft", "known_error": "These runs use the DFT code's usual PAW data, as the ground state did."}, "notes": ["The hyperfine field rests on the calculated magnetic order, leaves out its orbital and dipolar parts, which can be as large, and isn't given as a value. It has hardly been tested at this nucleus, and may be several times off.", "Spin–orbit coupling is left out, which can move the gradients at and beside Ir. In our tests it moved some heavy elements' by next to nothing, and Bi's in Bi₂Se₃ by over half.", "The gradients are those of the magnetic state, whose order, uneven filling of the orbitals or slight distortion can give a site a gradient or an asymmetry that the structure's symmetry forbids.", "The gradient at Ir depends on how its open d shell is filled, which spin–orbit coupling, left out here, can change. In our tests on four salts of Fe with nearly degenerate d orbitals, the splittings were mostly 1.6 to 3 times too large.", "The remaining notes are on the crystal's structure and ground state.", "The magnetic orders were compared without spin–orbit coupling, which is strong on Ir, and can change which is lowest.", "r²SCAN can choose the wrong magnetic order, or give one to a crystal that really has none."], "caution": "The crystal's structure or ground state is in some doubt; see the notes after the results.", "values": {"sites": {"Ir": {"isomer_shift_mm_per_s": -1.82, "quadrupole_splitting_mm_per_s": -1.95, "Vzz_1e21_V_per_m2": -12.6, "asymmetry": 0.22, "Vzz_axis": "at 82° to its shortest bond (to F)", "contact_hyperfine_field_T": null}}}, "structure": {"cell": {"a": 7.581, "b": 7.656, "c": 7.387, "beta": 94.11}, "sites": [["K", "4e", 0, 0.4708, 0.25], ["Ir", "4a", 0, 0, 0], ["F", "4e", 0, 0.1026, 0.25], ["F", "8f", -0.0675, 0.2325, 0.9286], ["F", "8f", 0.2453, -0.0579, 0.489]], "relaxed_in": "r²SCAN", "starting_structure": "a calculated one from the Alexandria database"}, "ground_state": {"method": "r²SCAN", "program": "dft", "energy_above_hull_meV_per_atom": 0, "magnetic_order": "antiferromagnetic"}, "notes_on_the_results": {"notes": ["The parameters are for atoms at rest. Velocities are for the γ ray of 73 keV. The splitting has the sign of eQVzz, for the ground level's tabulated quadrupole moment Q of +751 mb (Stone, IAEA, INDC(NDS)-0833, 2021).", "At Ir the calculation gives a contact hyperfine field of size 42.2 T.", "By Löwdin's projections in the DFT code, Ir's d orbitals hold 6.72 electrons, and dxy + dx²−y² − (dxz + dyz)/2 − dz² is −0.56, with z along the axis of Vzz. These counts move charge from anions to cations, so they compare only between sites with like neighbours, and to about 0.03 electron. A positive imbalance makes Vzz more positive, but uneven p orbitals, which aren't counted, often outweigh it.", "The isomer shift is against Ir metal, from the density at the nucleus by a straight line that is fitted to the measured shifts of 7 sites. So few sites make the known error itself unsure, and five of them are complex ions, which we calculated in salts of our own choice.", "The remaining notes are on the crystal's structure and ground state.", "The crystal's relaxation moved far from the starting structure.", "Without a U, the gap in r²SCAN of a compound with moments on an open d shell can be several times too narrow.", "We don't give the band gap with spin–orbit coupling, which is in doubt."]}, "run_times": {"this_property": ["r²SCAN single point with electric field gradients (28 atoms, 96 k-points, spin-polarised): 21 s on 16 vCPUs (Intel Xeon).", "r²SCAN single point (28 atoms, 96 k-points, spin-polarised): 17 s on 16 vCPUs (AMD EPYC).", "Together these used 10 vCPU-minutes."]}}